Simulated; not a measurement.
{"formula": "LaCo5Ge3", "space_group": "Cmcm", "property": "relaxed structure and formation energy", "method": {"name": "r²SCAN", "program": "dft", "known_error": "On magnetic metals in our tests, it missed measured formation enthalpies by 0.08 eV per atom and volumes by 2% on average. Its competing phases and elements may have used any of our builds. Put on one zero, their energies agreed within 0.13 meV per atom in nine of ten, but about one magnetic run in fifty ended in another state."}, "notes": ["A learned potential took the relaxation's first steps, and DFT finished it. No distortion of lower symmetry was looked for, except any that an order of spins or orbitals brings, so the crystal may be unstable against one.", "The hull is built from a list of measured and predicted phases of these elements, in the same method. Most of those were relaxed by a learned potential and then loosely by DFT, which in a few left the potential's cell as it was.", "In our tests the cohesive energies of 22 transition metals missed by 0.4 eV per atom on average, and a compound carries its elements' errors in proportion.", "The states at the Fermi level are averaged over about 0.1 eV.", "A label such as Co1 counts that element's sites, in the structure's order.", "The formation energy is relative to double hcp La, ferromagnetic fcc Co (lower in r²SCAN than its usual form) and diamond Ge.", "Our list of phases has no other structure of this formula, so none was compared.", "r²SCAN puts the magnetic metals Cr, Fe and Co too low in energy beside many of their compounds, so one that has been made can seem unstable, most of all where that element is among its competing phases. In our tests, the formation energies of CoSb, Co₂P, Zr₂Co, HfCo₂, FeGe, FeSi and Cr₃Si lay about 0.1 to 0.2 eV per atom above measured ones, but those of Pt's alloys with Cr or Fe (CrPt₃, FePt, FePt₃ and Fe₃Pt) lay about as far below.", "r²SCAN can give a metal moments that are too large, or that the real one lacks, and can choose the wrong order."], "caution": "Some of these results are doubtful; see the notes after them.", "values": {"formation_energy_eV_per_atom": -0.276, "energy_above_hull_meV_per_atom": 46, "cohesive_energy_eV_per_atom": 4.63, "band_gap_eV": 0.0, "states_at_fermi_level_per_eV_per_atom": 0.37, "unenhanced_sommerfeld_coefficient_mJ_per_K2_per_mol_of_atoms": 0.87, "density_g_per_cm3": 7.95, "volume_Å3_per_atom": 15.12, "magnetic_order": "antiferromagnetic", "kind_of_order_is_decided_in_this_method": false, "net_moment_μB_per_formula_unit": 0.0, "dimensions_of_bonding": 3, "is_polar": false, "nearest_neighbours_Å": {"Co–Ge": 2.29, "Co–Co": 2.33, "La–Ge": 3.13}, "neighbours": {"La": "7 Ge (4 at 3.13, 2 at 3.28 and 1 at 3.51 Å), 14 Co at 3.31 to 3.64 Å and 2 La at 3.97 Å [2 more Ge at 3.98 Å]", "Co1": "6 Co (2 at 2.36 and 4 at 2.62 Å), 4 Ge at 2.58 Å and 2 La at 3.62 Å [2 more Ge at 3.05 Å]", "Co2": "4 Ge (1 at 2.29, 1 at 2.38 and 2 at 2.39 Å), 5 Co (1 at 2.36, 2 at 2.82 and 2 at 2.87 Å) and 3 La (2 at 3.31 and 1 at 3.46 Å)", "Co3": "5 Co (1 at 2.33, 2 at 2.62 and 2 at 2.82 Å), 4 Ge (1 at 2.37, 1 at 2.39 and 2 at 2.41 Å) and 3 La (1 at 3.51 and 2 at 3.64 Å) [1 more Co at 3.42 Å]", "Ge1": "6 Co (2 at 2.38 and 4 at 2.41 Å) and 3 La (2 at 3.28 and 1 at 3.51 Å) [2 more Co at 3.05 Å]", "Ge2": "7 Co at 2.29 to 2.58 Å and 2 La at 3.13 Å"}, "shortest_distances_of_other_pairs_Å": {"Ge–Ge": 3.3}, "lowest_mixture_of_other_formulas": [{"formula": "LaCo2Ge2", "space_group": "I4/mmm", "share_of_atoms": 0.556, "formation_energy_eV_per_atom": -0.537, "structure_is_from": "the Materials Project"}, {"formula": "CoGe", "space_group": "Pnma", "share_of_atoms": 0.222, "formation_energy_eV_per_atom": -0.104, "structure_is_by_analogy": true}, {"formula": "Co", "share_of_atoms": 0.222}], "energy_above_that_mixture_meV_per_atom": 46}, "structure": {"cell": {"a": 3.973, "b": 12.238, "c": 11.196}, "sites": [["La", "4c", 0, 0.1875, 0.25], ["Co", "4a", 0, 0, 0], ["Co", "8f", 0, 0.1847, 0.559], ["Co", "8f", 0, 0.4577, 0.1457], ["Ge", "4c", 0, 0.9008, 0.25], ["Ge", "8f", 0, 0.371, 0.5432]], "relaxed_in": "r²SCAN", "before_relaxation": {"source": "a calculated one from the Alexandria database", "space_group": "Cmcm", "cell": {"a": 3.856, "b": 12.161, "c": 11.489}, "sites": [["La", "4c", 0, 0.1782, 0.25], ["Co", "4a", 0, 0, 0], ["Co", "8f", 0, 0.1896, 0.5634], ["Co", "8f", 0, 0.4521, 0.1442], ["Ge", "4c", 0, 0.8971, 0.25], ["Ge", "8f", 0, 0.3769, 0.5434]]}}, "notes_on_the_results": {"notes": ["The relaxed crystal is itself among the listed phases, one from Alexandria.", "The magnetic order is undecided, since the lowest states are too close to rank with confidence.", "In its magnetic order, a distortion strains the crystal by up to 0.9% and shifts atoms by up to 0.01 Å, which is averaged out in the structure that is given."]}, "run_times": {"relaxation_and_ground_state": ["The learned potential PET-OMat, first guess at the structure, which DFT may not use (18 atoms): 14 s on 4 vCPUs (Intel Xeon).", "r²SCAN single point, 2 runs (18 atoms): 32 s (180 k-points, light settings) and 52 s (40 k-points, spin-polarised) on 4 vCPUs (Intel Xeon).", "r²SCAN single point, 29 runs (spin-polarised): from 12 s (18 atoms, 180 k-points, light settings) to 2.8 min (36 atoms, 96 k-points, light settings) on 16 vCPUs, summing to 20 min.", "r²SCAN relaxation, 4 runs (spin-polarised): from 60 s (18 atoms, 180 k-points, 8 steps) to 7.2 min (72 atoms, 54 k-points, 7 steps) on 16 vCPUs, summing to 13 min.", "r²SCAN single point, 2 runs (18 atoms, 180 k-points, spin-polarised, light settings): 62 s to 8.4 min each on 16 vCPUs (AMD EPYC).", "r²SCAN single point with band energies (36 atoms, 192 k-points, bands at 150 k-points, spin-polarised): 2.7 min on 16 vCPUs (AMD EPYC).", "Together these used 12 vCPU-hours."]}}